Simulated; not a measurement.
{"formula": "Fe4Rh2Pd2Pt", "space_group": "C2/m", "property": "orbital make-up of the electronic states", "method": {"name": "r²SCAN, with Löwdin's projections of the states", "program": "our DFT code", "known_error": "In our tests on 61 crystals, our DFT code and VASP agreed within 0.05 eV on a centre and 1 point on a share nine times in ten, but another choice of orbitals often changes a share by 10 to 60% of itself, and typically moves a centre by 0.1 eV, or by 0.3 for an early metal's d and 0.7 for a metal's p."}, "notes": ["Our DFT code projects the states on free atoms' orbitals, made orthogonal by Löwdin's method, and our own script averages over energy, so counts and shares are approximate.", "A shell's centre is the mean energy of the middle 80% of its filled states, over all its element's atoms, and its marks are the means around their 10% and 90% points. Its count includes its share of the bonds, so a formally empty shell has one too.", "Energies are from the Fermi level, and states are counted down to −12 eV. A shell may have gaps between its marks, so its centre is a mean and needn't be a level. Weight in a distant band can pull a mark far out, and the centre too.", "Densities of states are of both spins, and are converged to about 5%, except beside narrow peaks and in dips. Those at the Fermi level are averaged over about 0.1 eV, so beside a steep edge they take in its tail.", "The rest of the states lies in shells that aren't named, such as most elements' outer s, or in no orbital, as between the atoms. Most metals' empty p shells aren't projected on, so their neighbours' counts and shares take in part of that weight.", "These states are calculated without spin–orbit coupling, which would split Pt 5d.", "The remaining notes are on the crystal's structure and ground state.", "r²SCAN puts the magnetic metals Cr, Fe and Co too low in energy beside many of their compounds, so one that has been made can seem unstable, most of all where that element is among its competing phases.", "The magnetic orders were compared without spin–orbit coupling, which is strong on Rh, and can change which is lowest.", "r²SCAN can give a metal moments that are too large, or that the real one lacks, and can choose the wrong order."], "values": {"filled_shells": {"Fe 3d": {"electrons_per_atom": 6.5, "centre_eV": -3.41, "lower_mark_eV": -5.3, "upper_mark_eV": -0.9}, "Rh 4d": {"electrons_per_atom": 8.4, "centre_eV": -2.65, "lower_mark_eV": -5.1, "upper_mark_eV": -0.8}, "Pd 4d": {"electrons_per_atom": 9.3, "centre_eV": -3.39, "lower_mark_eV": -5.5, "upper_mark_eV": -1.2}, "Pt 5d": {"electrons_per_atom": 9.1, "centre_eV": -3.61, "lower_mark_eV": -5.7, "upper_mark_eV": -1.2}}, "states_at_the_fermi_level_per_eV_per_atom": 0.59, "mean_states_per_eV_per_atom_in_ranges_from_the_fermi_level": {"−1.5 to 0 eV": 1.04, "−0.3 to 0 eV": 0.57, "0 to 0.3 eV": 0.65, "0 to 1.5 eV": 0.85}, "shares_at_the_fermi_level_percent": {"Fe 3d": 46, "Rh 4d": 21, "Pd 4d": 11, "Pt 5d": 5, "the rest": 17}, "states_at_the_fermi_level_per_eV_per_atom_of_its_element": {"Fe 3d": 0.61, "Rh 4d": 0.57, "Pd 4d": 0.29, "Pt 5d": 0.27}}, "structure": {"cell": {"a": 11.728, "b": 3.663, "c": 6.085, "beta": 108.59}, "sites": [["Fe", "4i", 0.2271, 0, 0.334], ["Fe", "4i", 0.4466, 0, 0.6697], ["Rh", "4i", 0.1126, 0, 0.6525], ["Pd", "4i", 0.332, 0, 0.9915], ["Pt", "2a", 0, 0, 0]], "relaxed_in": "r²SCAN", "starting_structure": "a calculated one from the Alexandria database"}, "ground_state": {"method": "r²SCAN", "program": "our DFT code", "energy_above_hull_meV_per_atom": 95, "magnetic_order": "ferromagnetic"}, "notes_on_the_results": {"notes": ["Within 1.5 eV of the Fermi level the density of states, per eV and atom and averaged over about 0.1 eV, is highest (1.34) at −1.10 eV. Within 1.5 eV of the Fermi level it is lowest (0.55) at −0.10 eV."]}, "run_times": {"this_property": ["Our DFT code, r²SCAN single point with density of states (9 atoms, 600 k-points, 4,332-point k-mesh for the density of states, spin-polarised): 2.7 min on 16 vCPUs (Intel Xeon)."]}}